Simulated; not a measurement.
{"formula": "Sr3TaAs3O", "space_group": "Pnma", "property": "electronic permittivity and Born charges", "method": {"name": "HSE06 perturbation theory, with the ions held, on the structure from r²SCAN+rVV10", "program": "dft", "known_error": "In our tests of HSE06 on 19 crystals without moments, the electronic permittivity was typically 2% from the measured one, and at worst 35% too low."}, "notes": ["The indices and the reflectance, at normal incidence, hold well below the gap and above the vibrations, and the polarisability is by Clausius and Mossotti's relation. A single permittivity is a mean over directions, and the single index and the reflectance follow from the mean electronic permittivity. The principal indices are listed lowest first, and the birefringence is their spread.", "Tensors have x along a and y in the plane of a and b, and a Born tensor is that of the atom at its site's listed position, with a row for each direction of the field. An element's sites are numbered in the structure's order.", "The structure's stability wasn't tested in HSE06.", "The values leave out spin–orbit coupling.", "The remaining notes are on the crystal's structure and ground state.", "The gap in r²SCAN+rVV10 is typically 20 to 30% too narrow, by our tests."], "caution": "Some of these results are doubtful; see the notes after them.", "structure": {"cell": {"a": 6.392, "b": 10.68, "c": 12.94}, "sites": [["Sr", "4c", 0.2321, 0.25, 0.1287], ["Sr", "8d", 0.2471, 0.5436, 0.3717], ["Ta", "4c", 0.1584, 0.25, 0.5488], ["As", "4c", 0.2366, 0.25, 0.3642], ["As", "8d", 0.2378, 0.5481, 0.1238], ["O", "4c", 0.3657, 0.25, 0.9456]], "relaxed_in": "r²SCAN+rVV10", "starting_structure": "a measured one from the Crystallography Open Database"}, "values": {"electronic_permittivity": 6.49, "refractive_index": 2.55, "principal_refractive_indices": [2.328, 2.624, 2.678], "birefringence": 0.35, "reflectance_below_the_gap": 0.19, "electronic_polarisability_Å3_per_formula_unit": 34.1, "electronic_permittivity_tensor": [[5.42, 0, 0], [0, 7.17, 0], [0, 0, 6.88]], "born_charges_e": [{"site": "Sr1", "mean": 2.8, "tensor": [[2.55, 0, -0.39], [0, 3.23, 0], [-0.02, 0, 2.6]]}, {"site": "Sr2", "mean": 2.25, "tensor": [[2.49, -0.33, -0.2], [-0.03, 2.03, -0.6], [-0.08, -0.31, 2.24]]}, {"site": "Ta", "mean": 2.32, "tensor": [[1.31, 0, 0.09], [0, 3.31, 0], [-0.09, 0, 2.34]]}, {"site": "As1", "mean": -2.5, "tensor": [[-1.7, 0, 0.18], [0, -1.87, 0], [0.28, 0, -3.92]]}, {"site": "As2", "mean": -2.5, "tensor": [[-1.85, -0.25, 0.11], [-0.49, -3.52, 0.8], [0.2, 1.06, -2.13]]}, {"site": "O", "mean": -2.13, "tensor": [[-3.44, 0, 0.05], [0, -1.68, 0], [-0.15, 0, -1.26]]}]}, "ground_state": {"method": "r²SCAN+rVV10", "program": "dft", "energy_above_hull_meV_per_atom": 0, "magnetic_order": "none"}, "notes_on_the_results": {"notes": ["Those differ slightly, which adds to the error of any difference between the runs, and can by itself fail a check.", "The field's k-mesh was a little too coarse. So HSE06's response is corrected by two thirds of the change that r²SCAN shows from that mesh to a converged one, since HSE06's electronic permittivity changed by about that share in our tests. Uncorrected, the mean electronic permittivity is 6.37."]}, "run_times": {"this_property": ["HSE06 single point (32 atoms, 8 k-points): 47 s on 16 vCPUs (AMD EPYC).", "HSE06 DFPT permittivity and Born charges with their ground state (32 atoms, 8 k-points): 59 min on 32 vCPUs (AMD EPYC).", "r²SCAN DFPT permittivity and Born charges with their ground state (32 atoms, 8 k-points): 6.0 min on 16 vCPUs (AMD EPYC).", "r²SCAN DFPT permittivity and Born charges with their ground state (32 atoms, 24 k-points, further k-points of its own for the field's response): 85 s on 16 vCPUs (AMD EPYC).", "Together these used 34 vCPU-hours."]}}